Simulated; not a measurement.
{"formula": "Cs2U3(HPO3)4(PO4)2", "space_group": "C2/m", "property": "orbital make-up of the electronic states", "method": {"name": "r²SCAN+U (U = 1 eV on uranium), with Löwdin's projections of the states", "program": "dft", "known_error": "We haven't tested it with a U on an f shell, and without a U another choice of orbitals often changes a share by 10 to 60% of itself, and typically moves a centre by 0.1 eV, or by 0.3 for an early metal's d and 0.7 for a metal's p."}, "notes": ["The DFT code projects the states on free atoms' orbitals, made orthogonal by Löwdin's method, and our own script averages over energy, so counts and shares are approximate.", "A shell's centre is the mean energy of the middle 80% of its filled states, over all its element's atoms, and its marks are the means around their 10% and 90% points. Its count includes its share of the bonds, so a formally empty shell has one too.", "What a shell has below the lowest energy that is counted, as in the 2s bands of N, O and F, is left out, so its count can be short.", "Energies are from the valence-band top, and states are counted down to −12 eV, or −17 for Cs 5p. A shell may have gaps between its marks, so its centre is a mean and needn't be a level. Weight in a distant band can pull a mark far out, and the centre too.", "The U lowers the filled states of the shell that it acts on and raises the empty ones, so these figures depend on its size.", "In reality the 5f states of U are much changed by spin–orbit coupling and by correlation, which are left out, so their figures are only a rough guide.", "The shares of the highest filled and the lowest empty state are means over any states that are degenerate with them. Those within 0.3 eV can differ, since a flatter band nearby can outweigh that state.", "The rest of the states lies in shells that aren't named, such as most elements' outer s, or in no orbital, as between the atoms. Most metals' empty p shells aren't projected on, so their neighbours' counts and shares take in part of that weight.", "The empty d shell of Cs isn't projected on, so the other atoms' shares take in part of that weight.", "The d shell of U is wide enough to take in part of the neighbours' states, so its weight in the filled states can be too high.", "These states are calculated without spin–orbit coupling, which would split Cs 5p.", "The remaining notes are on the crystal's structure and ground state.", "The ground state's moments on uranium are the spins alone, without the orbital moments that spin–orbit coupling brings. The real moments on uranium, and their order, may be quite different, or they may vanish.", "In our tests on UO₂, CeO₂ and CeF₃, the gap in r²SCAN+U was about 1 to 3 eV too narrow (against the measured gaps in Chen and Kaltsoyannis, J. Phys. Chem. C 126, 11426, 2022; Lukens et al., Chemical Science, 2023; and Itoh et al., Journal of Luminescence, 2009).", "With spin–orbit coupling a gap in r²SCAN+U is usually too narrow, so it needn't be nearer the real one than the gap without.", "r²SCAN+U can choose the wrong magnetic order, or give one to a crystal that really has none."], "caution": "The crystal's structure or ground state is in some doubt; see the notes after the results.", "values": {"filled_shells": {"Cs 5p": {"electrons_per_atom": 6.0, "centre_eV": -7.15, "lower_mark_eV": -7.5, "upper_mark_eV": -6.0}, "U 6d": {"electrons_per_atom": 1.4, "centre_eV": -5.37, "lower_mark_eV": -8.4, "upper_mark_eV": -3.0}, "U 5f": {"electrons_per_atom": 2.6, "centre_eV": -0.92, "lower_mark_eV": -4.7, "upper_mark_eV": 0.0}, "H 1s": {"electrons_per_atom": 1.1, "centre_eV": -5.6, "lower_mark_eV": -9.9, "upper_mark_eV": -2.8}, "P 3p": {"electrons_per_atom": 1.3, "centre_eV": -6.75, "lower_mark_eV": -8.4, "upper_mark_eV": -4.9}, "O 2p": {"electrons_per_atom": 4.9, "centre_eV": -4.16, "lower_mark_eV": -7.3, "upper_mark_eV": -2.2}}, "shares_within_0.3_eV_of_the_valence_band_top_percent": {"U 5f": 91, "O 2p": 7, "the rest": 1}, "shares_within_0.3_eV_of_the_conduction_band_bottom_percent": {"U 5f": 91, "O 2p": 5, "P 3p": 1, "U 6d": 1, "the rest": 3}, "shares_of_the_highest_filled_state_percent": {"U 5f": 86, "O 2p": 13, "the rest": 1}, "shares_of_the_lowest_empty_state_percent": {"U 5f": 89, "O 2p": 5, "P 3p": 2, "H 1s": 1, "the rest": 4}, "other_spins_edge_below_the_valence_band_top_eV": 1.78, "other_spins_edge_above_the_conduction_band_bottom_eV": 0.75, "top_and_bottom_have_opposite_spins": false}, "structure": {"cell": {"a": 25.889, "b": 5.639, "c": 7.663, "beta": 99.49}, "sites": [["Cs", "4i", 0.1697, 0, 0.079], ["U", "2a", 0, 0, 0], ["U", "4i", 0.3206, 0, 0.4257], ["H", "4i", 0.0561, 0, 0.5854], ["H", "4i", 0.4632, 0, 0.345], ["P", "4i", 0.0853, 0, 0.4467], ["P", "4i", 0.2438, 0, 0.6875], ["P", "4i", 0.4314, 0, 0.178], ["O", "4i", 0.0453, 0, 0.2752], ["O", "4i", 0.2296, 0, 0.4837], ["O", "4i", 0.3038, 0, 0.7267], ["O", "4i", 0.3747, 0, 0.2021], ["O", "8j", 0.0541, 0.2762, 0.9174], ["O", "8j", 0.1181, 0.2247, 0.4622], ["O", "8j", 0.2201, 0.2213, 0.7636]], "relaxed_in": "r²SCAN+U (U = 1 eV on uranium)", "starting_structure": "a measured one from the Crystallography Open Database"}, "ground_state": {"method": "r²SCAN+U", "program": "dft", "energy_above_hull_meV_per_atom": 0, "magnetic_order": "ferromagnetic", "kind_of_order_is_decided_in_this_method": false}, "notes_on_the_results": {"notes": ["The highest energy at which Cs 5p holds most of the states is −7.07 eV, with no empty range between that and the next filled states.", "The remaining notes are on the crystal's structure and ground state.", "The magnetic order is undecided, since the lowest states are too close to rank with confidence.", "The electrons with a U may settle in several states, and this is the lowest that a search found in this cell."]}, "run_times": {"this_property": ["r²SCAN+U single point with density of states (35 atoms, 100 k-points, 800-point k-mesh for the density of states, spin-polarised): 6.8 min on 16 vCPUs (AMD EPYC)."]}}